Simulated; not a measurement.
{"title": "On β-ZrF₄(100) with one added ZrF₄ unit, one Zr atom takes 2 PMe₃", "sort": "ligand addition", "process": "A model of a step in thermal atomic layer etching. Materials and reagents are varied systematically, so this pair needn't be a known or workable etch.", "surface": "β-ZrF₄(100) with one added ZrF₄ unit. The reacting atom is the added Zr. As prepared it has 6 F as neighbours, of which 2 F are terminal. But the starting surface here is a rebuilt form that a search found, 0.06 eV below the prepared one in r²SCAN+rVV10, in which the Zr atom has 6 F as neighbours.", "notation": "Each energy is that of its equation's right side less the left, so it's negative where energy is released. What isn't in square brackets is a gas. PMe₃ is trimethylphosphine.", "series": [{"series": "On fluorides and fluorinated surfaces, a metal atom takes 2 PMe₃", "what_changes": "the surface", "here": "β-ZrF₄(100) with one added ZrF₄ unit"}, {"series": "On surfaces of ZrF₄, a metal atom takes 2 PMe₃", "what_changes": "the face or the site", "here": "β-ZrF₄(100) with one added ZrF₄ unit"}, {"series": "On β-ZrF₄(100) with one added ZrF₄ unit, one Zr atom takes 2 of a neutral base", "what_changes": "the ligand", "here": "PMe₃"}, {"series": "On β-ZrF₄(100) with one added ZrF₄ unit, one Zr atom takes one PMe₃ after another", "what_changes": "their number", "here": 2}], "method": {"slab": "The slab was cut from the crystal, at r²SCAN+rVV10's lattice, as a stoichiometric and nonpolar one whose ending the learned potential PET-MAD chose. Both its sides were relaxed in r²SCAN+rVV10 before its lowest atoms were held. One formula unit was then put on top, in the lowest place that the potential found, as a model of a rough surface. A search with that potential then led to a lower form of its top, which DFT confirmed and relaxed. For this record DFT relaxed all but the 54 held atoms of the slab's 165 (Zr₃₃F₁₃₂), in a periodic cell of 12.59 by 12.59 Å at 75° (1.54 nm²) that is 35 Å high.", "dft": "Plane-wave PAW DFT in our DFT code, with a cutoff of 570 eV (around which the plane waves fade out), the Γ point alone, Gaussian smearing of 0.02 eV and a dipole correction. Each gas is one molecule in a box, at the same cutoff. Structures were converged on r²SCAN+rVV10's own forces, to 0.03 eV/Å unless a doubt says otherwise, by our optimiser, in which a learned potential only chooses the next point. Each energy is then a single point with a search for lower electronic states, magnetic ones included. The values in HSE06-D3(BJ), rev-vdW-DF2, RPBE and ωB97M-V are such single points on r²SCAN+rVV10's structures, and not those methods' own minima or saddles. RPBE has no dispersion term, so can put a state that dispersion binds, as it does a large adsorbed molecule, far too high.", "search": "Each changed surface was searched with the potential PET-MAD-S 1.6, learned from r²SCAN without spin, with D3(BJ) added, in 192 to 480 relaxations from random starts, short hot dynamics, ligands placed anew and hops of anions. Only forms in which every ligand is whole and bonded to the reacting atom, and no other metal atom has moved by over 1.6 Å, were counted. Those counts include a deeper search, from new starts and with more moves of anions, for the surface with 2 PMe₃ on its Zr atom and the surface without its Zr atom and 4 F. The vacancy was also searched without the limit on moves, which gained 0.1 eV at most. More starts were then made from these states' forms and their relatives' (with other ligands, or more or fewer, on this slab or a like one), and most were first relaxed and ranked with a second learned potential. Such a start led DFT to the given form of [the starting surface]. This record's counts and times leave out that ranking, and the starts that weren't kept. Molecules' shapes and spins were searched with the learned potential OrbMol-v2. DFT relaxed the lowest one or few of each, and its own lowest is given. A lower form may exist.", "crystal": "The bulk crystal is ZrF₄ in the space group C2/c, relaxed in r²SCAN+rVV10, with a 3×3×4 mesh of k-points."}, "known_errors": ["This sort of step hasn't been checked against measurements on surfaces.", "A search with twice the effort and another seed led DFT to a form of one of the changed surfaces over 0.1 eV lower in 11 of 46 repeated cases (by up to 1.33 eV). Those repeats were made without any deeper search. On halides, slabs with 1.5 to 2.1 times the atoms changed 12 cases' energies by 0.076 eV on average (2.1% of their mean size), and by at most 0.22. VASP, on the same structures and where it found the same total moments, changed 26 cases' energies by 0.035 eV on average (1.3% of their mean size), and by at most 0.18. A finer k-mesh changed 24 cases' energies by 0.007 eV on average (0.2% of their mean size), and by at most 0.08.", "With two or more ligands on the atom, one search alone can miss a far lower form. ", "Molecules and crystals passed our check of the changes between like cases, against measured or tabulated enthalpies, which include the vibrations that these energies lack. r²SCAN+rVV10's mean errors, with their shares of the enthalpies' mean size, were 0.17 eV (5%) for 19 sublimations of halides, 0.10 eV (9%) for 13 gaseous dimers and adducts, 0.31 eV (33%) for 9 gas reactions that each exchange two to four F for Cl (half of it from InF₃ alone) and 0.33 eV (35%) for 4 reactions that form gaseous acetylacetonates. In the first two groups its values mostly lie above the enthalpies. On r²SCAN+rVV10's structures the four shares were 4, 8, 50 and 52% in HSE06-D3(BJ); 11, 10, 39 and 46% in rev-vdW-DF2; 43, 42, 41 and 53% in RPBE; 4, 5, 35 and 24% in ωB97M-V.", "Energies are electronic ones, extrapolated to no smearing, with no zero-point, thermal or entropy terms and no spin–orbit coupling. They hold for this slab and coverage, and the slab's size wasn't varied for this case.", "These are differences between minima. No barrier was calculated, nor any decomposition of the ligands, and each gas is the one written molecule, though some would condense or form larger ones."], "values": [{"quantity": "energy to take up the last ligand", "definition": "[the surface with 1 PMe₃ on its Zr atom] + PMe₃ → [the surface with 2 PMe₃ on its Zr atom]", "eV": {"r²SCAN+rVV10": -1.16, "HSE06-D3(BJ)": -1.24, "rev-vdW-DF2": -1.08, "RPBE": -0.39, "ωB97M-V": -1.13}, "agreement": "The 4 methods with dispersion agree on the sign, and span 0.16 eV, or 14% of r²SCAN+rVV10's value. RPBE, without dispersion, has the same sign as r²SCAN+rVV10."}, {"quantity": "energy for the atom to leave with its ligands", "definition": "[the surface with 2 PMe₃ on its Zr atom] → [the surface without its Zr atom and 4 F] + ZrF₄(PMe₃)₂", "eV": {"r²SCAN+rVV10": 3.04, "HSE06-D3(BJ)": 2.77, "rev-vdW-DF2": 2.31, "RPBE": 0.14, "ωB97M-V": 3.0}, "agreement": "The 4 methods with dispersion agree on the sign, and span 0.73 eV, or 24% of r²SCAN+rVV10's value. RPBE, without dispersion, has the same sign as r²SCAN+rVV10."}, {"quantity": "energy for the atom to leave as its plain halide", "definition": "[the starting surface] → [the surface without its Zr atom and 4 F] + ZrF₄", "eV": {"r²SCAN+rVV10": 2.1, "HSE06-D3(BJ)": 1.54, "rev-vdW-DF2": 1.21, "RPBE": -0.87, "ωB97M-V": 2.12}, "agreement": "The 4 methods with dispersion agree on the sign, and span 0.91 eV, or 43% of r²SCAN+rVV10's value. RPBE, without dispersion, has the opposite sign to r²SCAN+rVV10."}, {"quantity": "energy of the whole removal from this site", "definition": "[the starting surface] + 2 PMe₃ → [the surface without its Zr atom and 4 F] + ZrF₄(PMe₃)₂", "eV": {"r²SCAN+rVV10": 0.44, "HSE06-D3(BJ)": -0.09, "rev-vdW-DF2": -0.2, "RPBE": -1.53, "ωB97M-V": 0.55}, "agreement": "The 4 methods with dispersion disagree on the sign, and span 0.75 eV, or 170% of r²SCAN+rVV10's value. RPBE, without dispersion, has the opposite sign to r²SCAN+rVV10."}, {"quantity": "energy of the whole removal from the bulk crystal", "definition": "[one Zr atom's share of the bulk crystal] + 2 PMe₃ → ZrF₄(PMe₃)₂", "eV": {"r²SCAN+rVV10": 0.93, "HSE06-D3(BJ)": 0.66, "rev-vdW-DF2": 0.48, "RPBE": -0.28, "ωB97M-V": 1.05}, "agreement": "The 4 methods with dispersion agree on the sign, and span 0.57 eV, or 61% of r²SCAN+rVV10's value. RPBE, without dispersion, has the opposite sign to r²SCAN+rVV10."}], "notes": ["HSE06-D3(BJ), rev-vdW-DF2 and above all RPBE put the prepared surface below the rebuilt one, which shifts their values wherever only one side is rebuilt.", "In the search for the surface with 1 PMe₃ on its Zr atom, the learned potential met a form 1.56 eV below its own lowest, in which a ligand broke up or bonded to another atom than a metal's, and which DFT didn't calculate. That form was passed over, so the state may be metastable.", "In the search for the surface with 2 PMe₃ on its Zr atom, the learned potential met a form 1.04 eV below its own lowest, in which a ligand broke up or bonded to another atom than a metal's, and which DFT didn't calculate. That form was passed over, so the state may be metastable.", "With 2 PMe₃, 1 of the surface's own F has gone to a new site, and that state's energy includes this, on which the methods can differ much."], "states": {"about": "All of these are r²SCAN+rVV10's, unless a key names another method. An atom's number is its place in the cell, and a bonded neighbour is any atom within about 1.3 times the sum of the covalent radii. A slab's gap and edges are those of the whole thin slab at its k-points, surface states and underside included, so they aren't the material's own. Where a molecule has no bound empty level, its LUMO is a state of its box. The dipole is the whole cell's, and is positive where its positive end is on top. Numbers differ from state to state. Positions are those of the reacting atom, its ligands and their bonded neighbours, or of the atoms around a vacancy, with the vacuum along +z.", "each": [{"state": "the starting surface", "formula": "Zr₃₃F₁₃₂", "other_starts_relaxed_by_dft_lie_higher_by_eV": [0.06], "bonded_neighbours_Å": {"Zr161": "F164 1.88, F146 2.00, F165 2.04, F162 2.07, F141 2.07, F163 2.08"}, "bonds_that_tie_it_to_the_surface_Å": {"Zr161": [2.0, 2.04, 2.07, 2.07, 2.08]}, "bader_charges_e": {"Zr161": 2.88}, "gap_eV": {"r²SCAN+rVV10": 5.35, "HSE06-D3(BJ)": 6.89}, "band_edges_from_the_vacuum_eV": {"r²SCAN+rVV10": {"highest_filled": -10.2, "lowest_empty": -4.84}, "HSE06-D3(BJ)": {"highest_filled": -11.37, "lowest_empty": -4.48}}, "dipole_e_Å": 0.36, "positions_Å": "F141 9.02 8.54 17.37; F146 10.94 7.50 18.76; Zr161 9.47 8.69 19.39; F162 7.69 9.72 19.18; F163 10.50 10.39 18.79; F164 9.75 8.88 21.24; F165 8.31 7.00 19.41"}, {"state": "the surface with 1 PMe₃ on its Zr atom", "formula": "Zr₃₃PC₃H₉F₁₃₂", "other_starts_relaxed_by_dft_lie_higher_by_eV": [0.04, 0.08, 0.1], "bonded_neighbours_Å": {"Zr161": "F162 1.90, F164 1.92, F146 2.10, F141 2.19, F165 2.23, F163 2.28, P166 2.74"}, "bonds_that_tie_it_to_the_surface_Å": {"Zr161": [2.1, 2.19, 2.23, 2.28]}, "ligands'_bonds_to_metal_atoms_Å": ["PMe₃: P166–Zr161 2.74"], "rise_from_its_starting_place_Å": 0.52, "bader_charges_e": {"Zr161": 2.75, "P166": 1.71, "sum over the ligands": 0.27}, "gap_eV": {"r²SCAN+rVV10": 2.66, "HSE06-D3(BJ)": 3.59}, "dipole_e_Å": 0.84}, {"state": "the surface with 2 PMe₃ on its Zr atom", "formula": "Zr₃₃P₂C₆H₁₈F₁₃₂", "other_starts_relaxed_by_dft_lie_higher_by_eV": [0.12, 0.23, 0.24], "bonded_neighbours_Å": {"Zr161": "F164 1.93, F162 1.94, F146 2.08, F165 2.16, F141 2.28, P179 2.78, P166 2.80"}, "bonds_that_tie_it_to_the_surface_Å": {"Zr161": [2.08, 2.16, 2.28]}, "ligands'_bonds_to_metal_atoms_Å": ["PMe₃: P166–Zr161 2.80", "PMe₃: P179–Zr161 2.78"], "rise_from_its_starting_place_Å": 0.8, "bader_charges_e": {"Zr161": 2.67, "P166": 1.7, "P179": 1.71, "sum over the ligands": 0.46}, "gap_eV": {"r²SCAN+rVV10": 2.47, "HSE06-D3(BJ)": 3.4}, "band_edges_from_the_vacuum_eV": {"r²SCAN+rVV10": {"highest_filled": -6.05, "lowest_empty": -3.58}, "HSE06-D3(BJ)": {"highest_filled": -6.63, "lowest_empty": -3.23}}, "dipole_e_Å": 1.44, "positions_Å": "F141 7.49 9.76 19.19; F146 10.00 9.80 18.46; Zr161 9.33 8.86 20.19; F162 7.94 8.53 21.51; F164 11.02 9.32 21.01; F165 8.60 7.32 18.87; P166 10.22 6.66 21.67; C167 9.95 7.21 23.39; C168 11.99 6.28 21.68; C169 9.36 5.05 21.65; H170 10.49 8.14 23.56; H171 10.30 6.45 24.09; H172 8.89 7.39 23.55; H173 12.24 5.64 22.52; H174 12.54 7.23 21.76; H175 12.28 5.79 20.75; H176 9.52 4.54 20.70; H177 9.73 4.41 22.46; H178 8.29 5.22 21.76; P179 8.87 11.28 21.47; C180 9.73 12.83 21.07; C181 7.12 11.71 21.64; C182 9.38 10.97 23.19; H183 9.47 13.16 20.07; H184 10.81 12.65 21.09; H185 9.46 13.61 21.79; H186 6.97 12.48 22.40; H187 6.74 12.09 20.69; H188 6.56 10.81 21.92; H189 8.83 10.12 23.58; H190 9.18 11.85 23.81; H191 10.45 10.75 23.21"}, {"state": "PMe₃", "formula": "PC₃H₉", "bader_charges_e": {"P1": 1.6}}, {"state": "the surface without its Zr atom and 4 F", "formula": "Zr₃₂F₁₂₈", "other_starts_relaxed_by_dft_lie_higher_by_eV": [0.28], "bonded_neighbours_Å": {"F141": "Zr21 1.88", "F160": "Zr23 1.87", "Zr21": "F141 1.88, F142 1.91, F114 2.12, F111 2.14, F127 2.17, F110 2.21, F128 2.25", "Zr30": "F147 1.87, F128 2.02, F117 2.04, F134 2.04, F139 2.05, F109 2.12", "Zr26": "F148 1.87, F118 2.07, F122 2.08, F120 2.08, F125 2.10, F126 2.15, F121 2.20", "Zr22": "8 F at 2.07 to 2.14"}, "gap_eV": {"r²SCAN+rVV10": 5.56, "HSE06-D3(BJ)": 7.06}, "dipole_e_Å": 0.02, "positions_Å": "Zr21 5.99 9.62 17.95; Zr22 8.85 8.41 15.14; Zr26 12.36 7.21 17.04; Zr30 7.30 5.73 17.91; F141 6.92 10.15 19.50; F160 11.33 11.30 18.92"}, {"state": "ZrF₄(PMe₃)₂", "formula": "ZrP₂C₆H₁₈F₄", "bonded_neighbours_Å": {"Zr1": "F5 1.93, F4 1.93, F2 1.96, F3 1.97, P19 2.86, P6 2.86"}, "bader_charges_e": {"Zr1": 2.69, "F2": -0.75, "F3": -0.75, "F4": -0.72, "F5": -0.72, "P6": 1.66, "P19": 1.66}, "homo_lumo_gap_eV": {"r²SCAN+rVV10": 4.85, "HSE06-D3(BJ)": 5.75}, "positions_Å": "Zr1 11.05 8.24 10.73; F2 9.75 6.78 10.61; F3 11.47 10.14 10.42; F4 11.45 8.14 12.62; F5 12.51 7.44 9.75; P6 8.77 9.69 11.65; C7 9.24 10.45 13.24; C8 7.19 8.87 12.04; C9 8.27 11.15 10.67; H10 9.49 9.67 13.95; H11 8.44 11.08 13.64; H12 10.14 11.06 13.08; H13 6.47 9.55 12.48; H14 7.38 8.04 12.73; H15 6.77 8.44 11.12; H16 7.81 10.83 9.73; H17 7.56 11.77 11.21; H18 9.16 11.72 10.43; P19 9.88 8.48 8.13; C20 10.65 7.20 7.08; C21 8.11 8.07 8.00; C22 10.05 10.00 7.14; H23 10.51 6.23 7.56; H24 11.72 7.39 7.02; H25 10.21 7.19 6.08; H26 7.79 7.96 6.96; H27 7.50 8.85 8.47; H28 7.93 7.14 8.54; H29 9.65 9.87 6.13; H30 11.10 10.26 7.08; H31 9.53 10.82 7.64"}, {"state": "ZrF₄", "formula": "ZrF₄", "bonded_neighbours_Å": {"Zr1": "F5 1.90, F3 1.90, F2 1.90, F4 1.90"}, "bader_charges_e": {"Zr1": 2.75, "F5": -0.69}}]}, "run_times": ["r²SCAN+rVV10 relaxation in our DFT code, with the learned potential PET-MAD choosing the steps, 14 runs (160 to 191 atoms): 61 to 549 s each on 16 vCPUs (AMD EPYC, AMD EPYC 9755, Intel Xeon).", "r²SCAN+rVV10 single point in our DFT code, with a search for lower electronic states, 14 runs (160 to 191 atoms): 142 to 715 s each on 16 vCPUs (AMD EPYC, AMD EPYC 9755, Intel Xeon).", "search for low forms with the learned potential PET-MAD and D3(BJ), 7 runs (160 to 191 atoms): 2,609 to 6,547 s each on 16 vCPUs (AMD EPYC, Intel Xeon).", "search for low forms with the learned potential PET-MAD and D3(BJ) (165 atoms): 3,458 s on 32 vCPUs (AMD EPYC).", "rev-vdW-DF2 single point in our DFT code, with a search for lower electronic states, 5 runs (160 to 191 atoms): 96 to 187 s each on 16 vCPUs (AMD EPYC, AMD EPYC 9755).", "RPBE single point in our DFT code, with a search for lower electronic states, 5 runs (160 to 191 atoms): 77 to 151 s each on 16 vCPUs (AMD EPYC, AMD EPYC 9755, Intel Xeon 6975P-C).", "HSE06-D3(BJ) single point in our DFT code, with a search for lower electronic states, 2 runs (165 to 191 atoms): 23 to 32 s each on one H100.", "ωB97M-V single point in our DFT code, with a search for lower electronic states, 3 runs (165 to 191 atoms): 78 to 85 s each on one H100.", "HSE06-D3(BJ) single point in our DFT code, with a search for lower electronic states (178 atoms): 1,364 s on 16 vCPUs (AMD EPYC).", "a run of our DFT code that needed more memory (178 atoms): 1,522 s on 16 vCPUs (AMD EPYC).", "search for a molecule's low forms with the learned potential OrbMol-v2, 3 runs (5 to 31 atoms): 13 to 133 s each on 8 vCPUs (AMD EPYC, Intel Xeon).", "r²SCAN+rVV10 relaxation of a molecule in our DFT code, with the learned potential OrbMol-v2 choosing the steps, 3 runs (5 to 31 atoms): 17 to 100 s each on 16 vCPUs (AMD EPYC, Intel Xeon).", "r²SCAN+rVV10 single point of a molecule in our DFT code, with a search for lower electronic states, 2 runs (5 to 13 atoms): 38 to 44 s each on 8 vCPUs (AMD EPYC).", "rev-vdW-DF2 single point of a molecule in our DFT code, with a search for lower electronic states, 2 runs (5 to 13 atoms): 20 to 22 s each on 8 vCPUs (AMD EPYC).", "RPBE single point of a molecule in our DFT code, with a search for lower electronic states, 2 runs (5 to 13 atoms): 12 to 13 s each on 8 vCPUs (AMD EPYC).", "HSE06-D3(BJ) single point of a molecule in our DFT code, with a search for lower electronic states (13 atoms): 32 s on 8 vCPUs (AMD EPYC).", "ωB97M-V single point of a molecule in our DFT code, with a search for lower electronic states (13 atoms): 83 s on 8 vCPUs (AMD EPYC).", "HSE06-D3(BJ) single point in our DFT code, with a search for lower electronic states, 2 runs (160 atoms): 21 to 22 s each on one H200.", "ωB97M-V single point in our DFT code, with a search for lower electronic states, 2 runs (160 atoms): 59 to 61 s each on one H200.", "r²SCAN+rVV10 single point of a molecule in our DFT code, with a search for lower electronic states (31 atoms): 91 s on 16 vCPUs (Intel Xeon).", "rev-vdW-DF2 single point of a molecule in our DFT code, with a search for lower electronic states (31 atoms): 72 s on 16 vCPUs (AMD EPYC 9755).", "RPBE single point of a molecule in our DFT code, with a search for lower electronic states (31 atoms): 20 s on 16 vCPUs (AMD EPYC).", "HSE06-D3(BJ) single point of a molecule in our DFT code, with a search for lower electronic states (31 atoms): 132 s on 16 vCPUs (AMD EPYC).", "ωB97M-V single point of a molecule in our DFT code, with a search for lower electronic states (31 atoms): 837 s on 16 vCPUs (Intel Xeon).", "HSE06-D3(BJ) single point of a molecule in our DFT code, with a search for lower electronic states (5 atoms): 12 s on one H200.", "ωB97M-V single point of a molecule in our DFT code, with a search for lower electronic states (5 atoms): 14 s on one H200.", "r²SCAN+rVV10 single point of the bulk crystal in our DFT code, with a search for lower electronic states (30 atoms): 18 s on 16 vCPUs (AMD EPYC).", "rev-vdW-DF2 single point of the bulk crystal in our DFT code, with a search for lower electronic states (30 atoms): 11 s on 16 vCPUs (AMD EPYC).", "RPBE single point of the bulk crystal in our DFT code, with a search for lower electronic states (30 atoms): 10 s on 16 vCPUs (AMD EPYC).", "HSE06-D3(BJ) single point of the bulk crystal in our DFT code, with a search for lower electronic states (30 atoms): 23 s on one H200.", "ωB97M-V single point of the bulk crystal in our DFT code, with a search for lower electronic states (30 atoms): 36 s on one H200."]}